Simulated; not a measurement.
{"formula": "MnF3", "space_group": "C2/c", "property": "surface energy and band edges", "of": {"face": "(1 1 -1)", "termination": "F, with 2 F at 1.33 Å beneath it as cut"}, "method": {"name": "r²SCAN+U (U = 1.7 eV on Mn) on a slab, with HSE06 for the band edges that are marked so", "program": "dft", "known_error": "Magnets with a gap are untested, and on ten faces of other crystals ionisation energies were on average 0.8 eV too low in r²SCAN and 0.4 eV off in HSE06, and up to 1.7 and 1.1 too low. No slab in those tests had a U."}, "notes": ["The slab was started in the crystal's magnetic order, and no other was tried at the face.", "The moments are sizes, for each element's outermost atoms, however deep those lie. Each is within a sphere whose radius is about 0.4 of its atom's shortest bond, so a change in that bond at the face changes the value by that alone.", "The cut breaks 7.4 Mn–F (2.08 Å) bonds per nm², for the two new faces together.", "In the slab's middle, the orbitals that have a U started from the crystal's own filling. Near its faces they went on from a thinner slab's, which had started from that too. The free atoms were slightly shaken. The outer ions' other fillings weren't searched, and one may lie lower.", "The slab is bare and stoichiometric. A learned potential (PET-OMat) chose its cut and starting positions, from which r²SCAN+U relaxed it, with its middle held. A reconstruction may have been missed.", "The remaining notes are on the crystal's structure and ground state.", "In our tests on five chlorides and bromides, the gap in r²SCAN with a U was up to 1.5 eV too narrow. We have tested no fluoride, whose gap may be several eV too narrow.", "r²SCAN+U can choose the wrong magnetic order, or give one to a crystal that really has none."], "caution": "Some of these results are doubtful; see the notes after them.", "values": {"surface_energy_J_per_m2": 0.38, "ionisation_energy_eV": 8.33, "electron_affinity_eV": 7.61, "ionisation_energy_hse06_eV": 9.43, "electron_affinity_hse06_eV": 7.06, "gap_at_face_eV": 0.73, "tensile_surface_stress_averaged_over_directions_N_per_m": 0.1, "outer_atoms_move_out_from_slab_middle_A": {"F": -0.03}, "moment_within_spheres_of_topmost_atoms_μB": {"Mn": 3.23}, "their_moment_within_spheres_in_the_crystal_μB": {"Mn": 3.3}}, "structure": {"cell": {"a": 8.902, "b": 5.048, "c": 5.516, "beta": 125.25}, "sites": [["Mn", "4c", 0.25, 0.25, 0], ["F", "4e", 0, 0.6303, 0.25], ["F", "8f", 0.1929, 0.0376, 0.2604]], "relaxed_in": "r²SCAN+U (U = 1.7 eV on Mn)", "starting_structure": "a measured one from the Crystallography Open Database", "slab": {"atoms": 40, "thickness_A": 18.6, "surface_cell": {"a": 5.12, "b": 5.32, "gamma": 88.5}}}, "ground_state": {"method": "r²SCAN+U", "program": "dft", "energy_above_hull_meV_per_atom": 0, "magnetic_order": "ferromagnetic"}, "notes_on_the_results": {"notes": ["In HSE06 the crystal and the slab may have their open shells in different states, so its band edges are less sure.", "The remaining notes are on the crystal's structure and ground state.", "The gap depends on the magnetic order: on the k-points of the final runs in r²SCAN+U, an order with opposed spins at +7.9 meV per Mn has a gap about 1.0 eV wider than the given order's."]}, "run_times": {"this_property": ["The learned potential PET-OMat, first guess at the structure, which DFT may not use (8 atoms): 10 s on 4 vCPUs (AMD EPYC).", "The learned potential PET-OMat, screening and relaxations of candidate slabs, 3 runs (at most 96 atoms): from 74 s (1 face) to 6.8 min (13 faces) on 16 vCPUs (AMD EPYC), summing to 11 min.", "r²SCAN+U relaxation in a fixed cell, 9 runs (spin-polarised): from 15 s (8 atoms, 360 k-points, 6 steps) to 4.1 min (48 atoms, 20 k-points, cell with vacuum, 6 steps) on 16 vCPUs, summing to 9.9 min.", "r²SCAN+U single point, 3 runs (8 atoms, spin-polarised): from 37 s (312 k-points) to 41 s (360 k-points) on 4 vCPUs (Intel Xeon), summing to 2.0 min.", "r²SCAN+U single point, 9 runs (spin-polarised, cell with vacuum): from 9 s (24 atoms, 12 k-points) to 1.8 min (48 atoms, 24 k-points) on 16 vCPUs, summing to 7.4 min.", "r²SCAN+U single point with band energies, 3 runs (spin-polarised, cell with vacuum): from 81 s (40 atoms, 36 k-points, bands at 38 k-points) to 3.9 min (48 atoms, 24 k-points, bands at 29 k-points) on 16 vCPUs, summing to 6.7 min.", "r²SCAN+U single point with band energies, 2 runs (8 atoms, bands at 1 k-point, spin-polarised): 9 s (4×4×4 k-mesh) and 16 s (192 k-points) on 4 vCPUs (Intel Xeon).", "HSE06 single point with band energies (8 atoms, 4×4×4 k-mesh, bands at 2 k-points, spin-polarised): 15 s on 16 vCPUs (AMD EPYC).", "HSE06 single point, 3 runs (spin-polarised, cell with vacuum): from 6.7 min (24 atoms, 12 k-points) to 23 min (32 atoms, 12 k-points) on 16 vCPUs (AMD EPYC), summing to 40 min.", "Together these used 20 vCPU-hours.", "These runs were for 3 cuts of its faces together."]}}